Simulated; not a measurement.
{"formula": "Sc2ZnN", "space_group": "Cmcm", "property": "relaxed structure and formation energy", "method": {"name": "r²SCAN", "program": "dft", "known_error": "On compounds other than oxides and halides in our tests, it missed measured formation enthalpies by 0.06 eV per atom and volumes by 1.6% on average. Its competing phases and elements may have used one too. Put on one zero, their energies agreed within 0.13 meV per atom in nine of ten, but about one magnetic run in fifty ended in another state."}, "notes": ["A learned potential took the relaxation's first steps, and DFT finished it. No distortion of lower symmetry was looked for, except any that an order of spins or orbitals brings, so the crystal may be unstable against one.", "The hull is built from a list of measured and predicted phases of these elements, in the same method. Most of those were relaxed by a learned potential and then loosely by DFT, which in a few left the potential's cell as it was.", "In our tests the cohesive energies of 22 transition metals missed by 0.4 eV per atom on average, and a compound carries its elements' errors in proportion.", "The states at the Fermi level are averaged over about 0.1 eV.", "A label such as Sc1 counts that element's sites, in the structure's order.", "The formation energy is relative to hcp Sc (ferromagnetic in r²SCAN, unlike the real metal; the moments lower it by about 40 meV per atom), hcp Zn and N₂ molecules.", "Our list of phases has no other structure of this formula, so none was compared."], "values": {"formation_energy_eV_per_atom": -1.237, "energy_above_hull_meV_per_atom": 56, "cohesive_energy_eV_per_atom": 4.82, "band_gap_eV": 0.0, "states_at_fermi_level_per_eV_per_atom": 0.44, "unenhanced_sommerfeld_coefficient_mJ_per_K2_per_mol_of_atoms": 1.03, "density_g_per_cm3": 4.67, "volume_Å3_per_atom": 15.05, "magnetic_order": "none", "dimensions_of_bonding": 3, "is_polar": false, "nearest_neighbours_Å": {"Sc–N": 2.2, "Zn–Zn": 2.6}, "neighbours": {"Sc1": "2 N at 2.24 Å (90° apart), 6 Zn at 2.97 Å and 7 Sc (1 at 3.11, 2 at 3.18 and 4 at 3.24 Å)", "Sc2": "4 N (2 at 2.20 and 2 at 2.23 Å), 1 Zn at 2.89 Å and 11 Sc at 3.06 to 3.24 Å", "Zn": "4 Zn (2 at 2.60 and 2 at 3.18 Å) and 7 Sc (1 at 2.89 and 6 at 2.97 Å)", "N": "6 Sc (2 at 2.20, 2 at 2.23 and 2 at 2.24 Å) [NSc₆ octahedron]"}, "lowest_mixture_of_other_formulas": [{"formula": "ScN", "space_group": "Fm-3m", "share_of_atoms": 0.5, "formation_energy_eV_per_atom": -2.18, "structure_is_from": "the Materials Project"}, {"formula": "ScZn", "space_group": "Pm-3m", "share_of_atoms": 0.5, "formation_energy_eV_per_atom": -0.407, "structure_is_from": "the Materials Project"}], "energy_above_that_mixture_meV_per_atom": 56}, "structure": {"cell": {"a": 3.181, "b": 17.016, "c": 4.449}, "sites": [["Sc", "4c", 0, 0.1076, 0.25], ["Sc", "4c", 0, 0.2903, 0.25], ["Zn", "4c", 0, 0.4604, 0.25], ["N", "4c", 0, 0.7007, 0.25]], "relaxed_in": "r²SCAN", "before_relaxation": {"source": "a calculated one from the Alexandria database", "space_group": "Cmcm", "cell": {"a": 3.188, "b": 17.165, "c": 4.483}, "sites": [["Sc", "4c", 0, 0.1086, 0.25], ["Sc", "4c", 0, 0.2898, 0.25], ["Zn", "4c", 0, 0.4597, 0.25], ["N", "4c", 0, 0.7, 0.25]]}}, "notes_on_the_results": {"notes": ["No lower state came from starting with parallel or opposed spins."]}, "run_times": {"relaxation_and_ground_state": ["r²SCAN single point, 10 runs (8 atoms): from 6 s (336 k-points, light settings) to 22 s (336 k-points, spin-polarised, light settings) on 4 vCPUs (AMD EPYC), summing to 2.5 min.", "r²SCAN single point, 3 runs (16 atoms, spin-polarised, light settings): from 11 s (168 k-points) to 16 s (192 k-points) on 16 vCPUs (AMD EPYC), summing to 39 s.", "r²SCAN relaxation (8 atoms, 336 k-points, 5 steps): 6 s on 16 vCPUs (AMD EPYC).", "r²SCAN single point with band energies (8 atoms, 384 k-points, bands at 319 k-points): 9 s on 16 vCPUs (AMD EPYC).", "Together these used 25 vCPU-minutes."]}}